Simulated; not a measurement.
{"formula": "WCrPt6", "space_group": "P4/mmm", "property": "plasma frequency and Fermi velocity", "method": {"name": "r²SCAN", "program": "The DFT code and BoltzTraP2 26.3.1", "known_error": "In our tests on 28 metals, its plasma frequencies missed the measured ones by 13% in the median and were mostly too high, most of all in the magnets Fe and FeSn, at 1.7 and 2.6 times the measured."}, "notes": ["BoltzTraP2 interpolated the bands from 2601 irreducible k-points. The sums over the Fermi surface are at 300 K, without spin–orbit coupling. The plasma frequency is Drude's, unscreened. All electrons are taken to have one mean free path λ, which isn't calculated. Correlations that make electrons heavier are left out.", "These are the figures of the magnetic order that is given, and can change much with that order.", "The remaining notes are on the crystal's structure and ground state.", "r²SCAN puts the magnetic metals Cr, Fe and Co too low in energy beside many of their compounds, so one that has been made can seem unstable, most of all where that element is among its competing phases.", "r²SCAN can give a metal moments that are too large, or that the real one lacks, and can choose the wrong order."], "values": {"plasma_frequency_eV": 3.47, "rms_fermi_velocity_1e5_m_per_s": 3.34, "resistivity_times_mean_free_path_1e-16_ohm_m2": 15.4, "lowest_plasma_frequency_eV": 2.53, "highest_plasma_frequency_eV": 3.86, "resistivity_times_mean_free_path_along_best_axis_1e-16_ohm_m2": 12.7, "resistivity_times_mean_free_path_along_worst_axis_1e-16_ohm_m2": 27.0, "spin_polarisation_of_current_percent": 41}, "structure": {"cell": {"a": 3.929, "c": 7.852}, "sites": [["W", "1a", 0, 0, 0], ["Cr", "1b", 0, 0, 0.5], ["Pt", "1c", 0.5, 0.5, 0], ["Pt", "1d", 0.5, 0.5, 0.5], ["Pt", "4i", 0, 0.5, 0.2439]], "relaxed_in": "r²SCAN", "starting_structure": "a calculated one from the Alexandria database"}, "ground_state": {"method": "r²SCAN", "program": "dft", "energy_above_hull_meV_per_atom": 34, "magnetic_order": "ferromagnetic"}, "notes_on_the_results": {"notes": ["The plasma frequency is 3.86 eV in the ab plane and 2.53 along c, with a root mean square of 3.47.", "The resistivity times λ is 12.7 × 10⁻¹⁶ Ω m² in the ab plane and 27.0 along c, with a harmonic mean of 15.4.", "The mean plasma frequency is 2.91 eV for the majority spin and 1.89 eV for the minority spin, which add in squares. In these sums the two spins have 0.49 and 0.14 states per eV and atom, with root-mean-square velocities of 3.17 and 3.86 × 10⁵ m/s. With one relaxation time, the current's spin polarisation is 41%, in favour of the majority spin."]}, "run_times": {"this_property": ["r²SCAN single point with band energies, 14 runs (8 atoms, 784 k-points, spin-polarised): from 13 s (bands at 520 k-points) to 33 s (bands at 320 k-points) on 16 vCPUs (AMD EPYC), summing to 5.2 min.", "BoltzTraP2, band interpolation and Boltzmann transport, 5 runs (8 atoms, 17 bands): from 7 s (72 irreducible k-points) to 51 s (2,601 irreducible k-points) on 4 vCPUs (Intel Xeon), summing to 88 s.", "Together these used 89 vCPU-minutes."]}}